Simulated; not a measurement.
{"material": "amorphous SiO₂/largely crystalline HfO₂ with an oxide layer of 75% Ga and 25% Nb", "family": "dipole layers between amorphous silica and largely crystalline hafnia", "design": {"dopant": "Nb", "codopant": "Ga", "share": 75}, "added_cations_1e14_per_cm2": {"Ga": 5.44, "Nb": 1.81}, "method": "Learned potentials made this structure. NEP89 quenched the two films, and PET-MAD relaxed them, and then, with every mass set to 25 u, melted the middle of the stack at 5000 K, held it at 3200 K for 4.5 ps, cooled it to 1400 K in 9 ps and then to 100 K, and relaxed it. r²SCAN at 500 eV (PAW, Γ point, dipole correction) then relaxed it for up to 12 steps, towards 0.12 eV/Å. Atoms tagged 0 stayed where the potentials put them, and those tagged 2 moved as one body. The undoped stacks' and crystalline oxides' values were calculated beforehand in the DFT code, with the same PAW files. A threshold shift is the vacuum step of a blank, which is the same stack with a layer of HfO₂, less this stack's.", "check_against_measurements": "This method missed its check: for six elements, differences between mean shifts were 0.32 V off, where 0.25 was allowed and predicting no change gives 0.44. That supports a large change's direction, and not its size. The other quantities are unchecked. No measured shift was compared for Ga. No measured shift was compared for Nb.", "limits": "There is no silicon channel, gate metal or fixed charge, and the layer was put at the interface by hand. The potentials have no explicit long-range electrostatics. PET-MAD's energies favour large dipoles more than r²SCAN's do, so it probably exaggerates differences between layers. The slab's free faces can set its gap. The melt's height is fixed by an assumed volume for each oxide, which the added thickness mostly repeats.", "note": "This is one small glass. Its step scatters from glass to glass by 0.6 to 1.2 V, depending on the layer, so only the mean of many is a prediction. A state's shares are as the DFT code divides it among the atoms, and another division would give other shares.", "zero_of_the_shifts": "The blank only adds HfO₂ to HfO₂, which should shift nothing, yet its vacuum step lies 0.26 ± 0.05 V from that of the stack with no layer, for an unknown cause. So the zero of these shifts is unsure by about that much, and those from the blank were mostly more negative than the measured ones.", "threshold_shift_of_all_cells_V": {"mean": 0.107, "standard_error": 0.062, "cells": 126, "mean_from_the_stack_with_no_layer": 0.369}, "r2SCAN": {"vacuum_step_hafnia_less_silica_eV": -2.22, "slab_gap_eV": 3.122, "highest_filled_state_shares": {"O": 0.96, "Si": 0.02, "Hf": 0.02, "Ga": 0.01, "Nb": 0.0}, "lowest_empty_state_shares": {"O": 0.31, "Si": 0.0, "Hf": 0.05, "Ga": 0.03, "Nb": 0.61}, "threshold_shift_V": 0.276, "largest_force_left_eV_per_angstrom": 0.118, "dopants": {"Ga": {"effective_coordination_number": 4.19, "oxygen_bond_angstrom": 1.876, "share_of_its_oxygens_on_Si": 0.35, "share_of_its_oxygens_on_Hf": 0.65}, "Nb": {"effective_coordination_number": 6.14, "oxygen_bond_angstrom": 2.016, "share_of_its_oxygens_on_Si": 0.08, "share_of_its_oxygens_on_Hf": 0.92}}, "Si_O_Si_bridges": 42, "oxygens_on_one_Si": 12, "O_O_bonds": 0}, "structure_from_the_learned_potentials": {"cell_angstrom": [10.5, 10.5, 29.0], "elements": "O O O O O Si Si O Si Si Si Si O O O O O O Si O O O Si O Si Si O Si Si O O O O O O Si O O O O Si O O O O Si Si Si O O O Si Si Si O O O O O O O Si O O O Si O O Si Si O O Hf Hf O Hf Hf O Hf O O O O O Hf O O O O Hf O O Hf Hf Hf Hf Hf O Hf O O Hf Hf O O O O O O O O Hf O O Hf O Hf O O O O O Hf O O Hf O O O O O Hf O O O O Hf O Hf O O O Hf O Ga O Ga O Nb O Ga Ga Ga O O O O O O O O Nb O O O Ga", "tags": "1110001010101101001111000100110001011100111010110101001111011100011100002121211222111211111221211111222121112222222222212111111221222111211212221111111111111111111111", "positions_angstrom": [[7.806, 10.482, 10.441], [1.343, 7.724, 9.89], [9.608, 4.564, 15.331], [3.056, 2.138, 5.324], [9.836, 2.84, 7.617], [6.588, 8.017, 8.574], [9.665, 3.396, 14.175], [6.633, 6.939, 7.37], [2.811, 8.191, 9.392], [5.746, 5.693, 6.882], [6.042, 4.194, 11.135], [9.728, 3.36, 6.063], [10.142, 9.611, 10.108], [9.76, 0.37, 16.07], [7.892, 8.933, 8.419], [2.862, 1.939, 12.761], [4.562, 0.267, 6.492], [6.863, 2.815, 7.557], [8.885, 5.284, 11.904], [9.722, 0.834, 12.0], [7.247, 0.516, 12.954], [6.453, 7.447, 10.072], [1.737, 2.535, 6.158], [1.404, 1.349, 7.234], [3.181, 6.99, 6.737], [0.784, 6.185, 10.078], [0.522, 5.616, 8.566], [4.098, 9.515, 7.358], [8.656, 7.832, 13.699], [5.37, 7.794, 12.559], [2.936, 9.624, 8.51], [5.341, 8.984, 8.247], [10.031, 4.957, 6.188], [1.681, 10.454, 11.578], [1.696, 6.51, 6.336], [0.326, 0.393, 10.872], [3.89, 7.989, 10.574], [4.585, 8.528, 14.948], [3.284, 7.019, 8.372], [5.412, 4.876, 8.243], [2.459, 0.396, 12.946], [0.536, 1.574, 9.756], [7.615, 4.612, 11.128], [1.871, 3.975, 6.926], [3.762, 9.954, 12.991], [6.883, 3.196, 5.962], [5.204, 7.171, 11.079], [0.66, 0.92, 15.416], [3.531, 8.483, 6.235], [5.115, 5.534, 11.133], [0.426, 2.668, 5.202], [4.094, 8.421, 13.422], [5.512, 3.273, 8.357], [0.095, 1.511, 8.19], [9.838, 6.055, 10.847], [10.275, 1.449, 18.847], [1.841, 5.423, 11.032], [0.281, 2.344, 14.643], [6.562, 4.777, 5.833], [8.741, 8.917, 12.502], [10.031, 7.668, 14.578], [8.796, 9.953, 9.246], [9.449, 0.382, 8.092], [4.343, 6.039, 6.157], [8.344, 2.953, 5.355], [8.354, 10.415, 11.995], [5.658, 3.112, 9.958], [2.781, 7.52, 13.222], [0.892, 5.282, 7.028], [4.426, 1.811, 6.115], [4.299, 2.592, 7.538], [5.72, 2.302, 5.267], [7.428, 1.792, 23.368], [0.548, 2.989, 19.716], [2.175, 0.648, 23.787], [0.47, 8.207, 19.625], [3.928, 1.798, 23.367], [3.767, 9.489, 18.468], [0.163, 6.299, 15.788], [2.172, 5.902, 23.795], [0.425, 3.051, 21.789], [9.175, 8.341, 23.737], [2.237, 1.748, 19.694], [5.815, 0.284, 16.64], [4.1, 2.892, 19.61], [5.68, 0.648, 23.791], [0.468, 4.414, 18.296], [5.753, 9.071, 20.035], [3.789, 4.224, 17.985], [4.9, 2.419, 16.442], [5.557, 1.523, 20.191], [0.423, 5.577, 21.98], [3.923, 7.052, 23.365], [9.227, 0.008, 17.977], [9.176, 9.709, 22.258], [7.288, 2.881, 19.609], [7.562, 8.048, 19.678], [5.681, 4.256, 20.144], [5.632, 5.39, 18.002], [0.363, 6.823, 17.95], [9.173, 5.9, 23.798], [0.425, 1.794, 23.368], [5.677, 9.713, 22.262], [3.954, 1.393, 18.048], [5.675, 5.904, 23.794], [1.944, 9.672, 20.161], [7.657, 1.058, 18.814], [2.281, 4.242, 20.133], [7.428, 0.326, 21.97], [5.675, 3.09, 23.742], [9.176, 3.086, 23.75], [2.174, 9.715, 22.259], [2.172, 8.343, 23.731], [0.424, 8.303, 21.778], [7.426, 7.049, 23.367], [0.424, 0.33, 21.972], [9.175, 4.459, 22.276], [7.435, 3.049, 21.789], [5.672, 8.344, 23.737], [1.476, 0.131, 14.248], [3.926, 8.304, 21.779], [2.126, 7.122, 19.891], [2.321, 5.627, 18.525], [2.191, 5.944, 16.48], [0.599, 9.523, 18.069], [6.163, 8.712, 16.041], [8.116, 2.904, 14.56], [7.43, 8.298, 21.781], [3.924, 5.576, 21.982], [1.69, 0.972, 16.72], [3.929, 0.33, 21.975], [5.675, 4.464, 22.272], [2.177, 3.089, 23.742], [5.307, 1.955, 14.539], [9.16, 4.025, 20.143], [7.529, 8.278, 14.752], [0.424, 7.051, 23.364], [4.239, 6.522, 18.947], [5.714, 0.194, 18.654], [9.174, 0.643, 23.788], [7.503, 9.118, 17.928], [7.427, 5.576, 21.981], [2.172, 4.462, 22.271], [3.927, 3.052, 21.785], [6.804, 2.108, 13.54], [9.167, 9.406, 19.99], [4.078, 2.998, 13.518], [3.272, 3.111, 15.506], [9.268, 5.523, 18.57], [7.269, 6.151, 19.033], [3.83, 8.114, 19.813], [7.878, 4.308, 16.112], [2.708, 4.787, 15.167], [8.211, 3.875, 17.918], [5.786, 3.315, 12.493], [3.654, 4.814, 13.545], [8.753, 6.109, 16.84], [9.366, 6.872, 19.967], [5.827, 7.013, 16.924], [6.041, 4.317, 16.114], [5.872, 2.92, 18.158], [2.219, 0.245, 18.454], [1.192, 5.379, 14.198], [9.639, 4.029, 12.686], [8.365, 6.356, 13.017], [2.306, 5.86, 12.712]]}, "structure_after_r2SCAN": {"cell_angstrom": [10.5, 10.5, 29.0], "elements": "O O O O O Si Si O Si Si Si Si O O O O O O Si O O O Si O Si Si O Si Si O O O O O O Si O O O O Si O O O O Si Si Si O O O Si Si Si O O O O O O O Si O O O Si O O Si Si O O Hf Hf O Hf Hf O Hf O O O O O Hf O O O O Hf O O Hf Hf Hf Hf Hf O Hf O O Hf Hf O O O O O O O O Hf O O Hf O Hf O O O O O Hf O O Hf O O O O O Hf O O O O Hf O Hf O O O Hf O Ga O Ga O Nb O Ga Ga Ga O O O O O O O O Nb O O O Ga", "tags": "1110001010101101001111000100110001011100111010110101001111011100011100002121211222111211111221211111222121112222222222212111111221222111211212221111111111111111111111", "positions_angstrom": [[7.772, 10.566, 10.398], [1.298, 7.763, 9.842], [9.531, 4.712, 15.307], [3.056, 2.138, 5.324], [9.836, 2.84, 7.617], [6.588, 8.017, 8.574], [9.593, 3.549, 14.148], [6.633, 6.939, 7.37], [2.781, 8.201, 9.369], [5.746, 5.693, 6.882], [5.977, 4.278, 11.105], [9.728, 3.36, 6.063], [10.097, 9.647, 10.142], [9.68, 0.538, 16.035], [7.892, 8.933, 8.419], [2.805, 2.016, 12.757], [4.562, 0.267, 6.492], [6.863, 2.815, 7.557], [8.808, 5.412, 11.866], [9.672, 0.934, 11.975], [7.189, 0.665, 12.907], [6.421, 7.484, 10.087], [1.737, 2.535, 6.158], [1.404, 1.349, 7.234], [3.181, 6.99, 6.737], [0.728, 6.235, 10.056], [0.522, 5.616, 8.566], [4.098, 9.515, 7.358], [8.574, 7.961, 13.666], [5.302, 7.853, 12.559], [2.936, 9.624, 8.51], [5.341, 8.984, 8.247], [10.031, 4.957, 6.188], [1.623, 10.496, 11.61], [1.696, 6.51, 6.336], [0.285, 0.438, 10.879], [3.833, 8.032, 10.575], [4.511, 8.608, 14.948], [3.284, 7.019, 8.372], [5.412, 4.876, 8.243], [2.404, 0.476, 12.954], [0.534, 1.59, 9.75], [7.538, 4.734, 11.104], [1.871, 3.975, 6.926], [3.712, 10.039, 13.01], [6.883, 3.196, 5.962], [5.15, 7.229, 11.074], [0.583, 1.078, 15.386], [3.531, 8.483, 6.235], [5.022, 5.594, 11.105], [0.426, 2.668, 5.202], [4.031, 8.498, 13.417], [5.512, 3.273, 8.357], [0.095, 1.511, 8.19], [9.766, 6.159, 10.801], [10.152, 1.647, 18.81], [1.76, 5.477, 11.038], [0.211, 2.497, 14.614], [6.562, 4.777, 5.833], [8.657, 9.042, 12.478], [9.945, 7.811, 14.553], [8.772, 9.978, 9.242], [9.449, 0.382, 8.092], [4.343, 6.039, 6.157], [8.344, 2.953, 5.355], [8.293, 10.537, 11.96], [5.64, 3.144, 9.966], [2.707, 7.612, 13.217], [0.892, 5.282, 7.028], [4.426, 1.811, 6.115], [4.299, 2.592, 7.538], [5.72, 2.302, 5.267], [7.336, 1.962, 23.326], [0.447, 3.168, 19.67], [2.083, 0.818, 23.746], [0.384, 8.39, 19.583], [3.835, 1.969, 23.326], [3.66, 9.646, 18.424], [0.092, 6.445, 15.748], [2.08, 6.072, 23.754], [0.333, 3.222, 21.747], [9.083, 8.512, 23.695], [2.138, 1.938, 19.628], [5.733, 0.433, 16.616], [4.011, 3.07, 19.572], [5.588, 0.818, 23.749], [0.376, 4.586, 18.246], [5.66, 9.252, 19.996], [3.711, 4.406, 17.952], [4.827, 2.572, 16.406], [5.462, 1.701, 20.161], [0.331, 5.747, 21.939], [3.831, 7.222, 23.323], [9.132, 0.184, 17.94], [9.084, 9.88, 22.217], [7.204, 3.052, 19.566], [7.484, 8.225, 19.638], [5.602, 4.425, 20.105], [5.571, 5.555, 17.968], [0.275, 6.993, 17.927], [9.081, 6.07, 23.756], [0.332, 1.965, 23.326], [5.584, 9.883, 22.221], [3.878, 1.557, 18.024], [5.583, 6.074, 23.753], [1.848, 9.869, 20.126], [7.557, 1.229, 18.773], [2.183, 4.426, 20.091], [7.336, 0.497, 21.928], [5.582, 3.26, 23.701], [9.084, 3.257, 23.709], [2.082, 9.886, 22.217], [2.08, 8.513, 23.689], [0.332, 8.473, 21.736], [7.334, 7.219, 23.326], [0.332, 0.5, 21.931], [9.083, 4.629, 22.234], [7.342, 3.22, 21.747], [5.579, 8.514, 23.695], [1.408, 0.25, 14.257], [3.834, 8.474, 21.737], [2.056, 7.324, 19.836], [2.247, 5.803, 18.49], [2.12, 6.093, 16.447], [0.51, 9.704, 18.038], [6.099, 8.866, 16.012], [8.039, 3.058, 14.533], [7.338, 8.469, 21.739], [3.832, 5.746, 21.94], [1.607, 1.152, 16.696], [3.836, 0.5, 21.933], [5.583, 4.634, 22.231], [2.085, 3.26, 23.701], [5.249, 2.079, 14.52], [9.072, 4.214, 20.101], [7.443, 8.404, 14.717], [0.331, 7.221, 23.323], [4.172, 6.68, 18.93], [5.619, 0.375, 18.625], [9.082, 0.813, 23.747], [7.45, 9.272, 17.884], [7.335, 5.746, 21.94], [2.08, 4.633, 22.23], [3.835, 3.222, 21.744], [6.735, 2.245, 13.507], [9.083, 9.592, 19.953], [3.995, 3.105, 13.507], [3.188, 3.232, 15.489], [9.19, 5.709, 18.531], [7.191, 6.331, 19.024], [3.757, 8.28, 19.768], [7.79, 4.466, 16.06], [2.608, 4.902, 15.148], [8.095, 4.066, 17.88], [5.713, 3.444, 12.486], [3.564, 4.914, 13.534], [8.669, 6.273, 16.794], [9.282, 7.06, 19.933], [5.789, 7.187, 16.931], [5.954, 4.478, 16.078], [5.782, 3.077, 18.128], [2.137, 0.421, 18.416], [1.099, 5.5, 14.176], [9.564, 4.168, 12.656], [8.299, 6.487, 12.98], [2.235, 5.96, 12.692]]}, "run_times": ["melt and quench of 2 cells with the learned potential PET-MAD, 64 runs (166 atoms): 2,062 to 4,913 s each on 4 vCPUs (AMD EPYC, Intel Xeon).", "r²SCAN relaxation, 128 runs (166 atoms): 105 to 1,262 s each on 16 vCPUs (AMD EPYC, Intel Xeon).", "HSE06 single point, 4 runs (166 atoms): 441 to 734 s each on 16 vCPUs (AMD EPYC)."]}